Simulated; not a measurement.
{"step": "CHOH* → HCO* + H*", "face": "Rh(211)", "about": "Part of a network of reactions for the thermal atomic layer deposition of Rh on itself. The slab was cut from the crystal at rev-vdW-DF2's lattice (a = 3.811 Å), and is 8.4 Å thick, with its lowest 50% of atoms held. It has (111) terraces three atoms wide, between (100) steps. In rev-vdW-DF2's tests of this slab with Cl, CO and an adatom, a finer k-mesh than the energies' moved an energy of adsorption by up to 0.02 eV (1.3%), a wider cell (where the site was the same) by 0.006 eV (0.4%), and more held layers by 0.03 eV (1.7%), where the percentages are of those energies' mean size. The clean slab has no moment in rev-vdW-DF2, but r²SCAN+rVV10 has a magnetic state that is 2 meV an atom lower, which isn't used.", "method": "Plane-wave PAW DFT in our DFT code. rev-vdW-DF2 made the structures and vibrations, from starts that learned potentials proposed, and r²SCAN+rVV10, optB88-vdW and RPBE are single points on those structures. optB88-vdW is close kin to rev-vdW-DF2, so their agreement shows little, and RPBE has no dispersion, so it binds large fragments too weakly. A star marks what is adsorbed. Each fragment is alone in its cell on a clean face, where a film that grows is crowded and rough. Energies are electronic, with no zero-point energy unless they say so. The slab is Rh72, with its lowest 36 atoms held, in a cell of 1.07 nm² by 25 Å, with a dipole correction. Its k-mesh is 2×2 shifted for structures and 3×3 for energies, which are extrapolated from a Gaussian smearing of 0.2 eV. Each energy had a search for lower electronic states. rev-vdW-DF2's also tested for a magnet, and the other methods have spin only where it found one. Wavenumbers are with the slab held still, so by the reduced mass the stretch of a bond to one of its atoms is too low, by up to about half where that atom is much the lighter. Reactants and products are each at their lowest found, and apart, from runs that aren't among those timed here. Atoms count as bonded within 1.22 times the sum of their covalent radii plus 0.1 Å, and hollows of different stacking aren't told apart.", "search": "The learned potential PET-MAD began 18 scans and 40 guesses with the bonds half made, and refined the lowest, which it also tried at 24 other places. Another learned potential climbed from 32 copies of the lowest tops. DFT tried 2 of the lowest paths, and a lower one may exist. Moves between sites and conformers are taken to be faster than the step. One calculator jumped between all these structures, which is the likely cause of any warning on its trajectory's energy.", "known_errors": ["Against 15 barriers of small molecules on Ru, Rh, Ir and NiAl, derived from measurements (three are those of functionals that match molecular beams, one of them RPBE), the mean absolute error was 0.41 eV (46% of the mean size) in rev-vdW-DF2, 0.50 (55%) in r²SCAN+rVV10, 0.35 (39%) in optB88-vdW and 0.16 (18%) in RPBE. On average rev-vdW-DF2 put the 7 from the gas 0.56 eV (77%) too low, the 5 splittings on the surface 0.29 eV (31%) too low and the 3 recombinations 0.28 eV (22%) too high. In rev-vdW-DF2, 29 differences between them of over 0.2 eV (0.87 on average) were 58% off, and 86% had the right sign. So rev-vdW-DF2 missed our pass mark (0.2 eV and 25%, with differences under 50% off and 85% right in sign). RPBE met it. Trends between faces are barely tested. No measured case had a halogen, a precursor or a large ligand, or was on Mo or a silicide.", "A random 162 steps were searched again on PET-MAD alone, about three times as hard and from another seed. In rev-vdW-DF2 its top was over 0.1 eV lower (about 14% of a typical barrier) in 24, and that much higher in 11. Only 10 of the lower ones were converged saddles that lead to the products, and those were at most 0.5 eV lower.", "As a test of the program alone, VASP made r²SCAN+rVV10 single points on the same structures for 1099 steps of smaller fragments without spin. Its barriers differed from our DFT code's by a mean 0.004 eV (0.6% of their mean size), and by at most 0.03."], "outcome": "The top is a saddle that was converged on DFT's forces, with a negative curvature along its mode. DFT relaxations from its two sides gave the structures before and after it. Those could stop at 0.05 eV/Å, so either may be a shelf and no true minimum.", "top_above_the_reactants_eV": {"rev-vdW-DF2": 0.64, "r²SCAN+rVV10": 0.68, "optB88-vdW": 0.68, "RPBE": 0.77, "range": "0.13 eV, 19% of their mean size (0.04 eV without RPBE)"}, "reaction_energy_eV": {"rev-vdW-DF2": -0.31, "r²SCAN+rVV10": -0.52, "optB88-vdW": -0.22, "RPBE": 0.07, "range": "0.59 eV, 211% of their mean size (0.30 eV without RPBE)", "signs": "differ, but only by RPBE's"}, "rates": {"about": "By transition-state theory, at kT/h over the highest in free energy of the top and the two sides, with no tunnelling, diffusion or count of equivalent paths. Where two fragments meet, a constant is per site, and is to be multiplied by both coverages. The adsorbate's atoms vibrate harmonically on a rigid slab, with imaginary modes and those under 50 cm⁻¹ raised to that, which understates the entropy of what is loosely bound.", "°C": [200, 300, 400], "forward": {"rev-vdW-DF2_zero_point_change_to_the_top_eV": -0.26, "rev-vdW-DF2_prefactor_over_the_top_at_300_°C_per_s": "2.1e+13", "log10_rate_constant_per_s": {"rev-vdW-DF2": [9.2, 10.0, 10.6], "r²SCAN+rVV10": [8.8, 9.7, 10.3], "optB88-vdW": [8.8, 9.7, 10.3], "RPBE": [7.8, 8.9, 9.6], "range": [1.4, 1.1, 1.0], "range_without_RPBE": [0.4, 0.3, 0.3]}}, "backward": {"rev-vdW-DF2_zero_point_change_to_the_top_eV": -0.1, "rev-vdW-DF2_prefactor_over_the_top_at_300_°C_per_s": "7.3e+13", "log10_rate_constant_per_s": {"rev-vdW-DF2": [4.7, 6.4, 7.6], "r²SCAN+rVV10": [2.0, 4.2, 5.7], "optB88-vdW": [5.2, 6.8, 8.0], "RPBE": [7.3, 8.5, 9.4], "range": [5.3, 4.3, 3.7], "range_without_RPBE": [3.2, 2.6, 2.3]}}}, "in_rev-vdW-DF2": {"apart": {"CHOH*": "C to 2 Rh", "HCO*": "C to 3 Rh; O to 2 Rh", "H*": "H to 2 Rh"}, "along_the_path": {"before": {"eV_against_the_top_on_the_structures_mesh": -0.65, "parting_O3–H4_Å": 0.99, "bonded": "C to 2 Rh"}, "top": {"eV_against_the_top_on_the_structures_mesh": 0.0, "parting_O3–H4_Å": 1.49, "bonded": "C to 2 Rh; H to 1 Rh"}, "after": {"eV_against_the_top_on_the_structures_mesh": -0.41, "parting_O3–H4_Å": 2.72, "bonded": "C to 2 Rh; H to 3 Rh"}}, "at_the_top": {"bonds_to_the_slab_Å": {"C1–Rh(s)": [2.08, 2.08], "H4–Rh(s)": [1.82]}, "own_bonds_Å": {"C1–H2": 1.12, "C1–O3": 1.27}, "bader_charge_e": -0.21, "bader_charges_e": {"C1": 0.56, "H2": 0.07, "O3": -1.0, "H4": 0.15}, "work_function_eV": {"clean": 5.15, "with_it": 5.16}, "d_band_centre_of_the_bonded_atoms_when_clean_eV": -1.68, "largest_move_of_a_slab_atom_Å": 0.06, "wavenumbers_cm-1": "1033i 77 209 211 243 349 391 576 696 1132 1390 2736", "structure_Å": "C1 0.00 0.00 1.37; H2 -0.41 -0.49 2.29; O3 0.79 0.96 1.57; H4 1.25 1.51 0.27; Rh(s) 0.44 -1.55 0.05; Rh(s) -1.60 0.13 0.05; Rh(s) 2.21 2.71 -0.69"}}, "run_times": ["a search for a fragment's poses with the learned potential PET-MAD (76 atoms): 227 s on 16 vCPUs (Intel Xeon).", "a search for a step's saddles with the learned potential PET-MAD (76 atoms): 429 s on 16 vCPUs (AMD EPYC).", "rev-vdW-DF2 search for a saddle and its ends in our DFT code, with the learned potential PET-MAD choosing the steps (76 atoms): 1,816 s on 16 vCPUs (Intel Xeon).", "rev-vdW-DF2 relaxation of a slab in our DFT code (72 atoms): 34 s on 16 vCPUs (AMD EPYC).", "rev-vdW-DF2 single point on a slab in our DFT code, with a search for lower electronic states, 3 runs (72 to 76 atoms): 25 to 1,212 s each on 16 vCPUs (AMD EPYC, Intel Xeon).", "r²SCAN+rVV10 single point on a slab in our DFT code, with a search for lower electronic states, 2 runs (72 to 76 atoms): 122 to 203 s each on 16 vCPUs (AMD EPYC).", "optB88-vdW single point on a slab in our DFT code, with a search for lower electronic states, 2 runs (72 to 76 atoms): 38 to 51 s each on 16 vCPUs (AMD EPYC).", "RPBE single point on a slab in our DFT code, with a search for lower electronic states, 2 runs (72 to 76 atoms): 29 to 65 s each on 16 vCPUs (AMD EPYC).", "searches for saddles and their ends with a learned potential, and not DFT (76 atoms): 20 s on one shared H100.", "rev-vdW-DF2 force constants of an adsorbate by finite differences in our DFT code (76 atoms): 478 s on 16 vCPUs (AMD EPYC)."]}